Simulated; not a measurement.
{"formula": "Zr2(PO4)2(SO4)", "space_group": "Cc", "property": "electronic permittivity and Born charges", "method": {"name": "HSE06 perturbation theory, with the ions held, on the structure from r²SCAN", "program": "dft", "known_error": "In our tests of HSE06 on 19 crystals without moments, the electronic permittivity was typically 2% from the measured one, and at worst 35% too low."}, "notes": ["The indices and the reflectance, at normal incidence, hold well below the gap and above the vibrations, and the polarisability is by Clausius and Mossotti's relation. A single permittivity is a mean over directions, and the single index and the reflectance follow from the mean electronic permittivity. The principal indices are listed lowest first, and the birefringence is their spread.", "Tensors have x along a and y in the plane of a and b, and a Born tensor is that of the atom at its site's listed position, with a row for each direction of the field. An element's sites are numbered in the structure's order.", "The structure's stability wasn't tested in HSE06.", "The remaining notes are on the crystal's structure and ground state.", "The gap in r²SCAN is typically 20 to 30% too narrow, by our tests."], "structure": {"cell": {"a": 15.466, "b": 8.898, "c": 9.216, "beta": 124.3}, "sites": [["Zr", "4a", 0, 0.2393, 0], ["Zr", "4a", 0.2169, 0.2518, 0.6483], ["P", "4a", 0.1085, 0.033, 0.8243], ["P", "4a", 0.2477, 0.3913, 0.3254], ["S", "4a", 0.4648, 0.1057, 0.8234], ["O", "4a", 0.0387, 0.1336, 0.853], ["O", "4a", 0.0355, 0.0635, 0.1614], ["O", "4a", 0.0579, 0.3274, 0.4793], ["O", "4a", 0.1487, 0.3231, 0.1654], ["O", "4a", 0.1763, 0.0676, 0.4838], ["O", "4a", 0.1766, 0.1316, 0.7917], ["O", "4a", 0.248, 0.3662, 0.4901], ["O", "4a", 0.2494, 0.4394, 0.7962], ["O", "4a", 0.3449, 0.3175, 0.3511], ["O", "4a", 0.3729, 0.1762, 0.8057], ["O", "4a", 0.4616, 0.0566, 0.348], ["O", "4a", 0.4633, 0.1311, 0.6653]], "relaxed_in": "r²SCAN", "starting_structure": "a calculated one from the Materials Project"}, "values": {"electronic_permittivity": 2.66, "refractive_index": 1.63, "principal_refractive_indices": [1.614, 1.638, 1.639], "birefringence": 0.025, "reflectance_below_the_gap": 0.057, "electronic_polarisability_Å3_per_formula_unit": 22.3, "electronic_permittivity_tensor": [[2.68, 0, -0.02], [0, 2.68, 0], [-0.02, 0, 2.61]], "born_charges_e": [{"site": "Zr1", "mean": 5.54, "tensor": [[5.73, -0.06, 0.18], [0.22, 5.43, 0.06], [0.08, 0.01, 5.45]]}, {"site": "Zr2", "mean": 5.64, "tensor": [[5.57, 0.25, -0.22], [-0.04, 5.85, 0.1], [-0.28, 0.05, 5.5]]}, {"site": "P1", "mean": 4.45, "tensor": [[4.3, -0.05, -0.52], [0.09, 4.8, -0.03], [-1.15, 0.06, 4.25]]}, {"site": "P2", "mean": 4.48, "tensor": [[4.77, 0.21, 0.14], [0.44, 4.44, -0.34], [0.6, -1.06, 4.24]]}, {"site": "S", "mean": 4.37, "tensor": [[4.62, 0.1, 0.19], [0.18, 4.41, -0.28], [0.61, -0.87, 4.08]]}, {"site": "O1", "mean": -2.2, "tensor": [[-2.86, 1.3, 0.97], [1.33, -2.07, -0.64], [1.31, -0.81, -1.67]]}, {"site": "O2", "mean": -2.05, "tensor": [[-1.1, -0.03, 0.09], [0.02, -2.51, 1.4], [0.11, 1.36, -2.55]]}, {"site": "O3", "mean": -1.81, "tensor": [[-1.89, 0.62, -1.18], [0.58, -1.3, 0.65], [-1.06, 0.56, -2.22]]}, {"site": "O4", "mean": -2.09, "tensor": [[-2.17, -0.71, -1.22], [-0.81, -1.61, -0.81], [-1.19, -0.6, -2.48]]}, {"site": "O5", "mean": -2.04, "tensor": [[-1.11, -0.03, 0.03], [0, -2.59, -1.4], [0.11, -1.29, -2.43]]}, {"site": "O6", "mean": -2.2, "tensor": [[-2.78, -1.31, 0.92], [-1.38, -2.19, 0.71], [1.17, 0.78, -1.63]]}, {"site": "O7", "mean": -2.09, "tensor": [[-2.3, -0.66, 1.25], [-0.65, -1.46, 0.74], [1.08, 0.77, -2.5]]}, {"site": "O8", "mean": -2.23, "tensor": [[-1.2, 0.48, 0.15], [0.46, -3.82, -1.17], [0.1, -1.46, -1.67]]}, {"site": "O9", "mean": -2.2, "tensor": [[-3.57, 0.9, -1.06], [0.74, -1.39, 0.35], [-1.28, 0.57, -1.64]]}, {"site": "O10", "mean": -1.95, "tensor": [[-3.18, 0.97, -0.85], [0.91, -1.33, 0.39], [-1.12, 0.58, -1.35]]}, {"site": "O11", "mean": -1.91, "tensor": [[-0.99, 0.32, 0.07], [0.35, -3.43, -0.91], [0.05, -1.16, -1.3]]}, {"site": "O12", "mean": -1.72, "tensor": [[-1.86, -0.49, 1.04], [-0.52, -1.22, 0.63], [0.87, 0.58, -2.09]]}]}, "ground_state": {"method": "r²SCAN", "program": "dft", "energy_above_hull_meV_per_atom": 0, "magnetic_order": "none"}, "run_times": {"this_property": ["HSE06 single point (34 atoms, 9 k-points): 44 s on 16 vCPUs (Intel Xeon).", "HSE06 DFPT permittivity and Born charges with their ground state (34 atoms, 9 k-points, further k-points of its own for the field's response): 1.8 min on 32 vCPUs (Intel Xeon).", "Together these used 68 vCPU-minutes."]}}